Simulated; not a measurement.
{"formula": "AuBiSb2", "space_group": "C2/m", "property": "electric field gradients and quadrupole couplings", "method": {"name": "r²SCAN+rVV10", "program": "dft", "known_error": "These runs use's own PAW data, which differ from the ground state's."}, "notes": ["Spin–orbit coupling is left out, which can move the gradients at and beside Au, Bi and Sb. In our tests it moved some heavy elements' by next to nothing, and Bi's in Bi₂Se₃ by over half."], "caution": "Some of these results are doubtful; see the notes after them.", "structure": {"cell": {"a": 12.5, "b": 4.137, "c": 4.395, "beta": 109.17}, "sites": [["Au", "2a", 0, 0, 0], ["Bi", "2d", 0, 0.5, 0.5], ["Sb", "4i", 0.2311, 0, 0.205]], "relaxed_in": "r²SCAN+rVV10", "starting_structure": "a calculated one from the Alexandria database"}, "values": {"sites": {"Au": {"Vzz_1e21_V_per_m2": -14.7, "asymmetry": 0.47, "isotope": "197Au", "quadrupole_coupling_size_MHz": 194, "highest_NQR_line_MHz": 100}, "Bi": {"Vzz_1e21_V_per_m2": -12.6, "asymmetry": 0.07, "Vzz_axis": "along c", "isotope": "209Bi", "quadrupole_coupling_size_MHz": 128, "highest_NQR_line_MHz": 21.4}, "Sb": {"Vzz_1e21_V_per_m2": -6.73, "asymmetry": 0.16, "isotope": "121Sb", "quadrupole_coupling_size_MHz": 88.4, "highest_NQR_line_MHz": 26.4}}}, "ground_state": {"method": "r²SCAN+rVV10", "program": "dft", "energy_above_hull_meV_per_atom": 53, "magnetic_order": "none"}, "notes_on_the_results": {"notes": ["The gradients are for atoms at rest. Vzz is the tensor's principal value of largest size. A coupling is the size of eQVzz/h, for the isotope's tabulated quadrupole moment Q (Stone, IAEA, INDC(NDS)-0833, 2021, and for Bi arXiv:2503.19488).", "By Löwdin's projections in the DFT code, Bi's p orbital along the axis of Vzz holds 1.16 electrons, and the two across it 1.02 each on average. These counts move charge from anions to cations, so they compare only between sites with like neighbours, and to about 0.03 electron. In our tests an imbalance of under 0.2 electron followed the gradient poorly.", "The gradient at Au is less sure than the known error says. Those of linear gold(I) were 11 to 38% too small, and those of square-planar gold(III) up to 1.9 mm/s off, most of all where the measured one is near zero.", "At Au and Sb, a coarser mesh of k-points may change the gradient by up to a quarter, or by 0.04 × 10²¹ V/m² where it is small."]}, "run_times": {"this_property": ["r²SCAN+rVV10 single point with electric field gradients (4 atoms, 10,530 k-points): 2.5 min on 16 vCPUs (Intel Xeon).", "r²SCAN+rVV10 single point with electric field gradients on a coarser k-mesh as a check (4 atoms, 3,840 k-points): 85 s on 4 vCPUs (Intel Xeon).", "r²SCAN+rVV10 single point (4 atoms, 2,048 k-points): 24 s on 16 vCPUs (AMD EPYC).", "Together these used 53 vCPU-minutes."]}}